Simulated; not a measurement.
{"formula": "TaV14Mo", "space_group": "Cmmm", "property": "relaxed structure and formation energy", "method": {"name": "r²SCAN", "program": "dft", "known_error": "On magnetic metals in our tests, it missed measured formation enthalpies by 0.08 eV per atom and volumes by 2% on average. Its competing phases and elements may have used any of our builds. Put on one zero, their energies agreed within 0.13 meV per atom in nine of ten, but about one magnetic run in fifty ended in another state."}, "notes": ["A learned potential took the relaxation's first steps, and DFT finished it. No distortion of lower symmetry was looked for, except any that an order of spins or orbitals brings, so the crystal may be unstable against one.", "The values with spin–orbit coupling rest on a further run, with no atom moved and the spins started along c. All the others leave it out.", "The hull is built from a list of measured and predicted phases of these elements, in the same method. Most of those were relaxed by a learned potential and then loosely by DFT, which in a few left the potential's cell as it was.", "In our tests the cohesive energies of 22 transition metals missed by 0.4 eV per atom on average, and a compound carries its elements' errors in proportion.", "The states at the Fermi level are averaged over about 0.1 eV.", "A label such as V1 counts that element's sites, in the structure's order.", "The formation energy is relative to bcc Ta, bcc V and bcc Mo.", "Our list of phases has no other structure of this formula, so none was compared.", "r²SCAN can give a metal moments that are too large, or that the real one lacks, and can choose the wrong order."], "caution": "Some of these results are doubtful; see the notes after them.", "values": {"formation_energy_eV_per_atom": -0.009, "energy_above_hull_meV_per_atom": 51, "cohesive_energy_eV_per_atom": 4.95, "band_gap_eV": 0.0, "states_at_fermi_level_per_eV_per_atom": 1.27, "unenhanced_sommerfeld_coefficient_mJ_per_K2_per_mol_of_atoms": 3.0, "density_g_per_cm3": 7.4, "volume_Å3_per_atom": 13.89, "magnetic_order": "antiferromagnetic", "kind_of_order_is_decided_in_this_method": true, "net_moment_μB_per_formula_unit": 0.0, "formation_energy_with_spin_orbit_eV_per_atom": -0.01, "band_gap_with_spin_orbit_eV": 0.0, "states_at_fermi_level_with_spin_orbit_per_eV_per_atom": 1.28, "dimensions_of_bonding": 3, "is_polar": false, "nearest_neighbours_Å": {"V–V": 2.53, "Ta–V": 2.64, "V–Mo": 2.64}, "neighbours": {"Ta": "12 V (4 at 2.64, 4 at 2.68 and 4 at 3.04 Å) and 2 Mo at 3.04 Å", "V1, V2 and V4": "14 V (8 at 2.53 to 2.64 and 6 at 2.96 to 3.04 Å)", "V3": "2 Ta at 2.64 Å, 2 Mo at 2.64 Å and 10 V (4 at 2.65, 2 at 3.04 and 4 at 3.07 Å)", "V5": "12 V at 2.56 to 3.04 Å, 1 Ta at 3.04 Å and 1 Mo at 3.08 Å", "V6": "12 V (6 at 2.53 to 2.64 and 6 at 2.97 to 3.11 Å), 1 Mo at 2.64 Å and 1 Ta at 2.68 Å", "Mo": "12 V (8 at 2.64 and 4 at 3.08 Å) and 2 Ta at 3.04 Å"}, "lowest_mixture_of_other_formulas": [{"formula": "V14Mo", "space_group": "P-1", "share_of_atoms": 0.812, "formation_energy_eV_per_atom": -0.04, "structure_is_from": "our own calculations"}, {"formula": "TaV2", "space_group": "P6_3/mmc", "share_of_atoms": 0.138, "formation_energy_eV_per_atom": -0.136, "structure_is_by_analogy": true}, {"formula": "Ta2V3Mo", "space_group": "R-3m", "share_of_atoms": 0.05, "formation_energy_eV_per_atom": -0.18, "structure_is_from": "Alexandria"}], "energy_above_that_mixture_meV_per_atom": 51}, "structure": {"cell": {"a": 6.081, "b": 8.625, "c": 8.477}, "sites": [["Ta", "2a", 0, 0, 0], ["V", "2c", 0.5, 0, 0.5], ["V", "2d", 0, 0, 0.5], ["V", "4e", 0.25, 0.25, 0], ["V", "4f", 0.25, 0.25, 0.5], ["V", "8n", 0, 0.2467, 0.2567], ["V", "8o", 0.2559, 0, 0.258], ["Mo", "2b", 0.5, 0, 0]], "relaxed_in": "r²SCAN", "before_relaxation": {"source": "a calculated one from the Alexandria database", "space_group": "Cmmm", "cell": {"a": 6.095, "b": 8.553, "c": 8.582}, "sites": [["Ta", "2a", 0, 0, 0], ["V", "2c", 0.5, 0, 0.5], ["V", "2d", 0, 0, 0.5], ["V", "4e", 0.25, 0.25, 0], ["V", "4f", 0.25, 0.25, 0.5], ["V", "8n", 0, 0.2471, 0.2584], ["V", "8o", 0.2552, 0, 0.2593], ["Mo", "2b", 0.5, 0, 0]]}}, "notes_on_the_results": {"notes": ["The TaV₂ in the mixture lies 15 meV per atom below a measured form, which is in space group Fd-3m (COD 1527465).", "In its magnetic order, a distortion strains the crystal by up to 0.6%, which is averaged out in the structure that is given."]}, "run_times": {"relaxation_and_ground_state": ["The learned potential PET-OMat, first guess at the structure, which DFT may not use (16 atoms): 7 s on 4 vCPUs (AMD EPYC).", "r²SCAN single point, 3 runs (16 atoms): from 10 s (144 k-points, light settings) to 44 s (48 k-points, spin-polarised) on 4 vCPUs (AMD EPYC), summing to 92 s.", "r²SCAN single point, 33 runs (spin-polarised): from 13 s (16 atoms, 144 k-points, light settings) to 3.1 min (32 atoms, 480 k-points) on 16 vCPUs, summing to 23 min.", "r²SCAN relaxation, 7 runs: from 48 s (16 atoms, 960 k-points, 5 steps) to 3.7 min (16 atoms, 968 k-points, spin-polarised, 5 steps) on 16 vCPUs (AMD EPYC), summing to 12 min.", "r²SCAN single point, 2 runs (16 atoms, spin-polarised, light settings): 2.1 min (144 k-points) and 2.2 min (192 k-points) on 16 vCPUs (AMD EPYC).", "r²SCAN single point with band energies (32 atoms, 480 k-points, bands at 189 k-points, spin-polarised): 4.2 min on 16 vCPUs (AMD EPYC).", "r²SCAN single point with density of states (32 atoms, 54 k-points, 432-point k-mesh for the density of states, spin-polarised): 88 s on 16 vCPUs (Intel Xeon).", "r²SCAN+SOC single point with density of states (32 atoms, 54 k-points, 432-point k-mesh for the density of states): 6.8 min on 16 vCPUs (Intel Xeon).", "Together these used 14 vCPU-hours."]}}